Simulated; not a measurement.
{"formula": "CsCaCl3", "space_group": "Pm-3m", "property": "relaxed structure and ground state", "method": {"name": "PBEsol", "program": "VASP 6.6.1", "in_general": "The crystal is relaxed with density functional theory in VASP, a plane-wave PAW code, using PBEsol, a GGA functional, with spin. DFT starts from a learned potential's guess (PET-MAD or PET-OMat) where that lies near the starting structure, and from the starting structure too where the guess goes far. A few collinear magnetic orders are tried wherever a moment survives, and the relaxation keeps the starting symmetry unless such an order lowers it. All this is at 0 K, for perfectly ordered crystals, without zero-point energy, spin–orbit coupling, a Hubbard U or long-range dispersion forces. VASP gives the energies, forces and stresses, and our own optimiser moves the atoms and the cell, with the stress corrected for the finite cutoff."}, "values": {"volume_Å3_per_atom": 30.61, "density_g_per_cm3": 3.03, "formation_energy_eV_per_atom": -2.348, "band_gap_eV": 5.38, "least_direct_gap_eV": 5.58, "magnetic_order": "none"}, "structure": {"cell": {"a": 5.349}, "sites": [["Cs", "1a", 0, 0, 0], ["Ca", "1b", 0.5, 0.5, 0.5], ["Cl", "3c", 0, 0.5, 0.5]], "relaxed_in": "PBEsol", "starting_structure": "the ideal cubic perovskite, at the Materials Project's calculated volume", "before_relaxation": {"space_group": "Pm-3m", "cell": {"a": 5.418}, "sites": [["Cs", "1a", 0, 0, 0], ["Ca", "1b", 0.5, 0.5, 0.5], ["Cl", "3c", 0, 0.5, 0.5]]}}, "notes_on_the_results": {"notes": ["Relaxed CsCaCl₃: space group Pm-3m, 5 atoms in the primitive cell, 30.61 Å³ per atom, 3.03 g/cm³", "Neighbours: Cs has 12 Cl at 3.78 Å [CsCl₁₂ cuboctahedron]. Ca has 6 Cl at 2.67 Å [CaCl₆ octahedron]. Cl has 2 Ca at 2.67 Å (180° apart) and 4 Cs at 3.78 Å.", "Formation energy: −2.348 eV per atom, from bcc Cs (space group Im-3m), fcc Ca (space group Fm-3m) and Cl₂ molecules.", "Magnetism: no moments survive from a start with parallel spins.", "Band gap (PBEsol): 5.38 eV, indirect, from R to Γ. The least direct gap is 5.58 eV, at Γ."]}, "run_times": {"this_calculation": ["The learned potential PET-MAD, first guess at the structure, which DFT may not use (5 atoms): 10 s on 4 vCPUs (AMD EPYC).", "VASP, PBEsol single point, 2 runs (5 atoms): 14 s (128 k-points) and 64 s (32 k-points, spin-polarised, light settings) on 16 vCPUs.", "The learned potential PET-OMat, finite-difference Hessian to precondition DFT's relaxation (5 atoms): 13 s on 4 vCPUs (AMD EPYC).", "VASP, PBEsol relaxation (5 atoms, 32 k-points, 3 steps): 22 s on 16 vCPUs (AMD EPYC).", "VASP, PBEsol single point with band energies (5 atoms, 54 k-points, bands at 46 k-points): 26 s on 16 vCPUs (AMD EPYC).", "Together these used 35 vCPU-minutes."]}}